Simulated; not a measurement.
{"formula": "VPt8", "space_group": "I4/mmm", "property": "surface energy and work function", "of": {"face": "(3 0 1)", "termination": "VPt8, with VPt8 at 2.26 Å beneath it as cut"}, "method": {"name": "r²SCAN on a slab", "program": "dft", "known_error": "In our r²SCAN tests, work functions were 0.2 eV too low on average and up to 0.7 (37 faces of 16 crystals), and five elements' mean surface energies within 21% of measurement; compounds' are untested."}, "notes": ["The surface stress is rough: in our test on one face of a metal, it went from 0.8 to 1.9 N/m with the mesh and the thickness.", "The cut breaks 35.2 Pt–Pt (2.68 to 2.87 Å) and 10.1 V–Pt (2.71 to 2.73 Å) bonds per nm², for the two new faces together.", "The slab is bare and stoichiometric. A learned potential (PET-OMat) chose its cut and starting positions, from which r²SCAN relaxed it. A reconstruction may have been missed, and no other thickness was tried.", "The values leave out spin–orbit coupling."], "structure": {"cell": {"a": 8.335, "c": 3.878}, "sites": [["V", "2a", 0, 0, 0], ["Pt", "8h", 0.3395, 0.3395, 0], ["Pt", "8i", 0.3281, 0, 0]], "relaxed_in": "r²SCAN", "starting_structure": "a calculated one from the Materials Project", "slab": {"atoms": 45, "thickness_A": 11.3, "surface_cell": {"a": 8.28, "b": 8.28, "gamma": 60.4}}}, "values": {"surface_energy_J_per_m2": 1.83, "work_function_eV": 5.51, "tensile_surface_stress_averaged_over_directions_N_per_m": 4.8, "outer_atoms_move_out_from_slab_middle_A": {"Pt": {"least": -0.05, "greatest": 0.07}, "V": -0.2}}, "ground_state": {"method": "r²SCAN", "program": "dft", "energy_above_hull_meV_per_atom": 0, "magnetic_order": "none"}, "run_times": {"this_property": ["The learned potential PET-OMat, first guess at the structure, which DFT may not use (9 atoms): 11 s on 4 vCPUs (AMD EPYC).", "The learned potential PET-OMat, screening and relaxations of candidate slabs, 3 runs (at most 112 atoms): from 31 s (1 face) to 2.4 min (12 faces) on 16 vCPUs (Intel Xeon), summing to 3.5 min.", "r²SCAN relaxation in a fixed cell, 3 runs (cell with vacuum, 4 steps): from 2.0 min (27 atoms, 50 k-points) to 2.8 min (27 atoms, 60 k-points) on 16 vCPUs (AMD EPYC), summing to 7.4 min.", "r²SCAN single point, 3 runs (cell with vacuum): from 80 s (27 atoms, 126 k-points) to 1.7 min (45 atoms, 49 k-points) on 16 vCPUs (AMD EPYC), summing to 4.5 min.", "r²SCAN single point, 3 runs (9 atoms): from 2.1 min (1,421 k-points) to 4.2 min (1,568 k-points) on 4 vCPUs (AMD EPYC), summing to 9.2 min.", "Together these used 4.7 vCPU-hours.", "These runs were for 3 cuts of its faces together."]}}